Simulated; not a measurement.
{"formula": "Nb4AlSnC2", "space_group": "P-6m2", "property": "relaxed structure and formation energy", "method": {"name": "r²SCAN", "program": "dft", "known_error": "On alloys and other crystals with few anions or none in our tests, it missed measured formation enthalpies by 0.05 eV per atom and volumes by 1.5% on average. Its competing phases and elements may have used any of our builds. Put on one zero, their energies agreed within 0.13 meV per atom in nine of ten, but about one magnetic run in fifty ended in another state."}, "notes": ["A learned potential took the relaxation's first steps, and DFT finished it. No distortion of lower symmetry was looked for, except any that an order of spins or orbitals brings, so the crystal may be unstable against one.", "The values with spin–orbit coupling rest on a further run, with no atom moved. All the others leave it out.", "The hull is built from a list of measured and predicted phases of these elements, in the same method. Most of those were relaxed by a learned potential and then loosely by DFT, which in a few left the potential's cell as it was.", "In our tests the cohesive energies of 22 transition metals missed by 0.4 eV per atom on average, and a compound carries its elements' errors in proportion.", "The states at the Fermi level are averaged over about 0.1 eV.", "A label such as Nb1 counts that element's sites, in the structure's order.", "Our list of phases has no other structure of this formula, so none was compared.", "r²SCAN puts grey tin, the reference for Sn, about 0.1 eV per atom too far below white tin, the metal (against the real difference in Mehl et al., arXiv:2010.07168). So a metal's formation energy can be about 0.1 eV too high for each Sn atom, as our fit to measured intermetallics also finds, with a wide scatter. That changes its energy above the hull only where elemental Sn is a competing phase."], "structure": {"cell": {"a": 3.177, "c": 13.906}, "sites": [["Nb", "2g", 0, 0, 0.3315], ["Nb", "2h", "1/3", "2/3", 0.1589], ["Al", "1a", 0, 0, 0], ["Sn", "1d", "1/3", "2/3", 0.5], ["C", "2i", "2/3", "1/3", 0.2452]], "relaxed_in": "r²SCAN", "before_relaxation": {"source": "a calculated one, made by putting other elements into a structure from the Materials Project or the Crystallography Open Database and relaxing it with the learned potential PET-OMat", "space_group": "P-6m2", "cell": {"a": 3.204, "c": 13.919}, "sites": [["Nb", "2g", 0, 0, 0.3311], ["Nb", "2h", "1/3", "2/3", 0.1586], ["Al", "1a", 0, 0, 0], ["Sn", "1d", "1/3", "2/3", 0.5], ["C", "2i", "2/3", "1/3", 0.2449]]}}, "values": {"formation_energy_eV_per_atom": -0.525, "energy_above_hull_meV_per_atom": 17, "cohesive_energy_eV_per_atom": 6.5, "band_gap_eV": 0.0, "states_at_fermi_level_per_eV_per_atom": 0.45, "unenhanced_sommerfeld_coefficient_mJ_per_K2_per_mol_of_atoms": 1.06, "density_g_per_cm3": 7.39, "volume_Å3_per_atom": 15.2, "magnetic_order": "none", "formation_energy_with_spin_orbit_eV_per_atom": -0.525, "band_gap_with_spin_orbit_eV": 0.0, "states_at_fermi_level_with_spin_orbit_per_eV_per_atom": 0.44, "dimensions_of_bonding": 3, "is_polar": false, "nearest_neighbours_Å": {"Nb–C": 2.19, "Nb–Al": 2.87, "Nb–Sn": 2.98}, "neighbours": {"Nb1": "3 C at 2.19 Å, 3 Sn at 2.98 Å and 9 Nb (3 at 3.02 and 6 at 3.18 Å)", "Nb2": "3 C at 2.19 Å, 3 Al at 2.87 Å and 9 Nb (3 at 3.02 and 6 at 3.18 Å)", "Al": "6 Nb at 2.87 Å and 6 Al at 3.18 Å [anticuboctahedron]", "Sn": "6 Nb at 2.98 Å and 6 Sn at 3.18 Å [anticuboctahedron]", "C": "6 Nb at 2.19 Å [CNb₆ octahedron]"}, "lowest_mixture_of_other_formulas": [{"formula": "Nb2SnC", "space_group": "P6_3/mmc", "share_of_atoms": 0.5, "formation_energy_eV_per_atom": -0.486, "structure_is_from": "the Materials Project"}, {"formula": "Nb3Al2C", "space_group": "P4_132", "share_of_atoms": 0.309, "formation_energy_eV_per_atom": -0.555, "structure_is_from": "the Materials Project"}, {"formula": "Nb6C5", "space_group": "C2/m", "share_of_atoms": 0.162, "formation_energy_eV_per_atom": -0.699, "structure_is_from": "the Materials Project"}, {"formula": "NbAl3", "space_group": "I4/mmm", "share_of_atoms": 0.029, "formation_energy_eV_per_atom": -0.481, "structure_is_from": "the Materials Project"}], "energy_above_that_mixture_meV_per_atom": 17}, "notes_on_the_results": {"notes": ["Through its 3 C, each Nb shares edges with 3 Nb, and corners with 9 Nb (Nb–C–Nb 93 to 180°). That count leaves out Al and Sn.", "The formation energy is relative to bcc Nb, fcc Al, grey Sn and graphite.", "No lower state came from starting with parallel or opposed spins."]}, "run_times": {"relaxation_and_ground_state": ["The learned potential PET-MAD, first guess at the structure, which DFT may not use (8 atoms): 17 s on 4 vCPUs (AMD EPYC).", "r²SCAN single point, 13 runs: from 5 s (8 atoms, 363 k-points, spin-polarised, light settings) to 76 s (16 atoms, 216 k-points, spin-polarised, light settings) on 4 vCPUs, summing to 3.6 min.", "r²SCAN relaxation, 2 runs (8 atoms): 9 s (432 k-points, 4 steps) and 28 s (1,024 k-points, 5 steps) on 4 vCPUs (Intel Xeon 6975P-C).", "r²SCAN single point with band energies (8 atoms, 432 k-points, bands at 164 k-points): 15 s on 4 vCPUs (Intel Xeon 6975P-C).", "r²SCAN single point with density of states (8 atoms, 243 k-points, 1,944-point k-mesh for the density of states): 25 s on 4 vCPUs (Intel Xeon Platinum 8488C).", "r²SCAN+SOC single point with density of states (8 atoms, 243 k-points, 1,944-point k-mesh for the density of states): 28 s on 4 vCPUs (AMD EPYC 9R45).", "Together these used 23 vCPU-minutes."]}}